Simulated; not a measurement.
{"formula": "Sr2Rh4PtB4", "space_group": "Fmmm", "property": "surface energy and work function", "of": {"face": "(0 1 0)", "termination": "half a plane of Sr2Pt, with 2 B at 1.68 Å beneath it as cut"}, "method": {"name": "r²SCAN on a slab", "program": "dft", "known_error": "In our r²SCAN tests, work functions were 0.2 eV too low on average and up to 0.7 (37 faces of 16 crystals), and five elements' mean surface energies within 21% of measurement; compounds' are untested."}, "notes": ["The surface stress is rough: in our test on one face of a metal, it went from 0.8 to 1.9 N/m with the mesh and the thickness.", "The cut leaves half of one plane on each side, and a face that ends in a whole plane can have very different values.", "The slab is bare and stoichiometric. A learned potential (PET-OMat) chose its cut and starting positions, from which r²SCAN relaxed it. A reconstruction may have been missed, and no other thickness was tried.", "The values leave out spin–orbit coupling."], "values": {"surface_energy_J_per_m2": 1.32, "work_function_eV": 2.65, "tensile_surface_stress_averaged_over_directions_N_per_m": 1.9, "outer_atoms_move_out_from_slab_middle_A": {"Sr": -0.1, "Pt": -0.08}}, "structure": {"cell": {"a": 5.571, "b": 10.057, "c": 11.302}, "sites": [["Sr", "8i", 0, 0, 0.3553], ["Rh", "8e", 0.25, 0.25, 0], ["Rh", "8f", 0.25, 0.25, 0.25], ["Pt", "4a", 0, 0, 0], ["B", "16m", 0, 0.1668, 0.1289]], "relaxed_in": "r²SCAN", "starting_structure": "a calculated one, made by putting other elements into a structure from the Materials Project or the Crystallography Open Database and relaxing it with the learned potential PET-OMat", "slab": {"atoms": 66, "thickness_A": 15.1, "surface_cell": {"a": 6.3, "b": 10.09, "gamma": 82.2}}}, "ground_state": {"method": "r²SCAN", "program": "dft", "energy_above_hull_meV_per_atom": 0, "magnetic_order": "none"}, "notes_on_the_results": {"notes": ["The cut breaks 25.4 Sr–B (3.06 to 3.36 Å), 25.4 Sr–Rh (3.11 to 3.31 Å), 6.4 Pt–B (2.22 Å), 6.4 Rh–Pt (2.87 Å), 6.4 Sr–Pt (3.23 Å) and 6.4 Sr–Sr (3.27 to 3.66 Å) bonds per nm², for the two new faces together."]}, "run_times": {"this_property": ["The learned potential PET-OMat, first guess at the structure, which DFT may not use (11 atoms): 8 s on 4 vCPUs (AMD EPYC).", "The learned potential PET-OMat, screening and relaxations of candidate slabs, 3 runs (at most 112 atoms): from 33 s (1 face) to 6.8 min (14 faces) on 16 vCPUs (AMD EPYC), summing to 8.8 min.", "r²SCAN relaxation in a fixed cell, 5 runs (cell with vacuum): from 22 s (22 atoms, 49 k-points, 5 steps) to 1.9 min (66 atoms, 24 k-points, 5 steps) on 16 vCPUs (AMD EPYC), summing to 5.9 min.", "r²SCAN single point, 9 runs: from 18 s (11 atoms, 1,200 k-points) to 2.2 min (66 atoms, 54 k-points, cell with vacuum) on 16 vCPUs, summing to 10 min.", "Together these used 6.7 vCPU-hours.", "These runs were for 5 cuts of its faces together."]}}